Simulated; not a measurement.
{"formula": "C4H10Cl2CuN2O4", "space_group": "C2/c", "property": "refractive index and optical absorption", "method": {"name": "r²SCAN+rVV10 by independent particles, moved to HSE06's gap, without excitons, local fields, phonons or spin–orbit coupling", "program": "dft", "known_error": "We have no test on magnets, and in our tests on 54 other crystals with direct gaps over 1.2 eV, it missed the refractive index measured below the gap by 3% on average."}, "notes": ["The onsets share the error of HSE06's gap. In our tests on nine magnetic oxides of copper, HSE06's gap was always wider than the measured one, by 1.4 eV on average.", "The remaining notes are on the crystal's structure and ground state.", "r²SCAN binds monovalent Cu in oxides too weakly against divalent Cu and the metal, by about 0.1 eV for each Cu atom in our test against measurement. So it makes Cu₂O unstable against CuO and Cu, though the real one is stable. r²SCAN binds monovalent Cu in halides too weakly against divalent Cu and the metal, by 0.3 to 0.5 eV for each Cu atom in our tests against measurement. So it makes the real CuCl, CuBr and CuI unstable, and halides with less Cu too stable.", "Without a U, the gap in r²SCAN+rVV10 of a compound with moments on an open d shell can be several times too narrow.", "r²SCAN+rVV10 can choose the wrong magnetic order, or give one to a crystal that really has none."], "caution": "Some of these results are doubtful; see the notes after them.", "structure": {"cell": {"a": 20.657, "b": 3.892, "c": 15.206, "beta": 132.71}, "sites": [["N", "8f", 0.0449, 0.1281, 0.4708], ["H", "8f", 0.0194, 0.2813, 0.6503], ["H", "8f", 0.0793, 0.2122, 0.4485], ["H", "8f", 0.0827, 0.0918, 0.1982], ["H", "8f", 0.1995, 0.3965, 0.1132], ["H", "8f", 0.2157, 0.3374, 0.8041], ["Cu", "4c", 0.25, 0.25, 0], ["C", "8f", 0.0342, 0.0685, 0.6193], ["C", "8f", 0.078, 0.2065, 0.5792], ["O", "8f", 0.1453, 0.3898, 0.6494], ["O", "8f", 0.2337, 0.2235, 0.1118], ["Cl", "8f", 0.1321, 0.4038, 0.3774]], "relaxed_in": "r²SCAN+rVV10", "starting_structure": "a measured one from the Crystallography Open Database"}, "values": {"refractive_index_at_long_wavelengths": 1.66, "electronic_permittivity": 2.75, "refractive_index_at_589_nm": 1.68, "refractive_index_at_589_nm_by_polarisation": {"along b": 1.63, "at 8° from a": 1.65, "nearly perpendicular to the ab plane": 1.75}, "birefringence_at_long_wavelengths": 0.117, "birefringence_at_589_nm": 0.126, "abbe_number": 42, "onset_of_direct_absorption_at_1_per_μm_eV": 3.83, "onset_above_band_gap_eV": 0.04, "onset_of_direct_absorption_at_10_per_μm_eV": 5.65, "direct_absorption_at_589_nm_per_μm": 0, "efficiency_of_an_ideal_solar_cell_0.5_μm_thick_by_direct_absorption_percent": 0.2}, "ground_state": {"method": "r²SCAN+rVV10", "program": "dft", "energy_above_hull_meV_per_atom": 123, "magnetic_order": "antiferromagnetic"}, "notes_on_the_results": {"notes": ["Every transition is moved up by 2.03 eV, which makes the least direct gap 3.78 eV, as in HSE06. That is also its band gap.", "The transition across r²SCAN+rVV10's least direct gap is forbidden or nearly so: its Kane energy 2|p|²/m is under 0.01 eV. No transition at that point up to 3.0 eV higher has a mean Kane energy of 1 eV.", "Some polarisation reaches 1 per μm at 3.81 eV, but from 4.13 to 4.39 eV none does, and only at 4.43 eV do they all. The first polarisation lies nearly perpendicular to the bc plane and the last at 7° from b, 83° apart. In between, the strongest absorption falls back to 0.16 per μm, at 4.28 eV.", "Up to 11 eV, the mean ε₂, smoothed by 0.1 eV, has peaks of 0.28 at 5.0 eV, 1.9 at 5.8 eV and 2.6 at 8.3 eV.", "The shift exceeds the gap that it corrects, so the strength of the absorption near the edge is uncertain. Where that absorption is strong, the index is uncertain too, even at long wavelengths. In a magnet one shift for all transitions is crude, and those within an ion's own shell, which colour many such crystals, are missing. Local fields, which are strong in a molecule or a molecular ion, would lower the index most along its bonds, and can halve the birefringence, though they hardly changed a carbonate's.", "A weaker band lies below the main absorption, and the onset at 1 per μm may be either's."]}, "run_times": {"this_property": ["HSE06 single point with band energies (92 atoms, 8 k-points, bands at 4 k-points, spin-polarised): 77 s on 32 vCPUs (AMD EPYC).", "r²SCAN+rVV10 single point with independent-particle optics (92 atoms, 48 k-points, 24-point k-mesh for the optics, 405 bands, k·p interpolation between the k-points, spin-polarised): 3.8 min on 16 vCPUs (AMD EPYC).", "r²SCAN+rVV10 single point with independent-particle optics (92 atoms, 48 k-points, 1 k-point for the optics, 118 empty bands, spin-polarised): 2.1 min on 16 vCPUs (AMD EPYC).", "Together these used 2.3 vCPU-hours."]}}